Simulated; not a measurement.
{"formula": "ZrI2", "space_group": "P2_1/m", "property": "Seebeck coefficient against doping and temperature", "of": {"carriers": "holes"}, "method": {"name": "Boltzmann equation at a constant relaxation time, on HSE06's bands with spin–orbit coupling, as our own script fitted them to its levels and r²SCAN's", "program": "The DFT code and BoltzTraP2 26.3.1", "known_error": "In our tests on 16 doped crystals with gaps under 1 eV in r²SCAN, it missed 66 measured coefficients by 20 μV/K in the median, and nine in ten by under 70."}, "notes": ["BoltzTraP2 interpolated the bands from 398 k-points that symmetry leaves distinct, and misses further points near the edges by about 1 meV.", "Each mass is that of one parabolic band with as many holes and the same conductivity or Seebeck coefficient. Those are of the holes alone, and count the undoped crystal's own among them.", "The values without an axis are for grains of all orientations side by side. In so low a symmetry the axes are the conductivity's principal ones, which are found anew at each doping and temperature.", "While one sign of carrier conducts, the coefficient depends on how the relaxation time changes with energy, and not on its length. The second set of values has scattering in proportion to the density of states, which in doped crystals missed measurements by more, nearly always falling short, and sometimes had the wrong sign.", "The highest power factor is sought among the dopings of 10¹⁷ to 10²¹ per cm³ that give the coefficient the carriers' own sign, and leave the Fermi level within 0.5 eV of the gap.", "Doping only moves the Fermi level in the static crystal's bands, which is crude at 10²¹ per cm³. Phonon drag and polarons are left out, and whether the crystal can be so doped or so heated isn't calculated."], "caution": "Some of these results are doubtful; see the notes after them.", "structure": {"cell": {"a": 6.863, "b": 3.75, "c": 15.07, "beta": 95.69}, "sites": [["Zr", "2e", 0.1866, 0.25, 0.497], ["Zr", "2e", 0.6877, 0.25, 0.0034], ["I", "2e", 0.1032, 0.25, 0.1092], ["I", "2e", 0.3877, 0.25, 0.8533], ["I", "2e", 0.5547, 0.25, 0.3908], ["I", "2e", 0.9494, 0.25, 0.6466]], "relaxed_in": "r²SCAN+rVV10", "starting_structure": "a measured one from the Crystallography Open Database"}, "values": {"net_doping_per_cm3": [1e+18, 1e+19, 1e+20, 1e+21], "seebeck_coefficient_microvolt_per_K": {"300 K": [530, 334, 162, 60], "600 K": [404, 448, 262, 114], "900 K": [-37, 190, 317, 153]}, "seebeck_coefficient_with_scattering_by_density_of_states_microvolt_per_K": {"300 K": [462, 266, 96, 3], "600 K": [457, 363, 176, 38], "900 K": [73, 229, 231, 74]}, "seebeck_coefficient_by_axis_microvolt_per_K": {"best conducting": {"300 K": [528, 332, 158, 102], "600 K": [206, 493, 316, 156], "900 K": [-200, 53, 358, 188]}, "second": {"300 K": [526, 330, 151, 20], "600 K": [532, 425, 234, 64], "900 K": [245, 345, 280, 104]}, "third": {"300 K": [538, 343, 178, 13], "600 K": [597, 417, 225, 63], "900 K": [475, 437, 276, 101]}}, "conductivity_over_relaxation_time_1e18_per_ohm_m_s": {"300 K": [0.031, 0.31, 2.8, 20], "600 K": [0.035, 0.24, 2.3, 18], "900 K": [0.34, 0.38, 1.9, 16]}, "conductivity_over_relaxation_time_by_axis_1e18_per_ohm_m_s": {"best conducting": {"300 K": [0.036, 0.35, 3.2, 29], "600 K": [0.046, 0.27, 2.6, 29], "900 K": [0.71, 0.67, 2.8, 28]}, "second": {"300 K": [0.031, 0.31, 2.8, 17], "600 K": [0.033, 0.26, 2.4, 14], "900 K": [0.19, 0.28, 1.7, 11]}, "third": {"300 K": [0.026, 0.26, 2.4, 12], "600 K": [0.025, 0.21, 1.9, 10], "900 K": [0.12, 0.2, 1.3, 8.4]}}, "undoped_seebeck_coefficient_microvolt_per_K": {"600 K": -60, "900 K": -66}, "undoped_seebeck_coefficient_with_scattering_by_density_of_states_microvolt_per_K": {"600 K": 224, "900 K": 49}, "undoped_seebeck_coefficient_by_axis_microvolt_per_K": {"best conducting": {"600 K": -358, "900 K": -226}, "second": {"600 K": 329, "900 K": 226}, "third": {"600 K": 663, "900 K": 479}}, "undoped_conductivity_over_relaxation_time_1e18_per_ohm_m_s": {"600 K": 0.025, "900 K": 0.34}, "undoped_conductivity_over_relaxation_time_by_axis_1e18_per_ohm_m_s": {"best conducting": {"600 K": 0.048, "900 K": 0.73}, "second": {"600 K": 0.017, "900 K": 0.19}, "third": {"600 K": 0.011, "900 K": 0.11}}, "undoped_carriers_of_each_sign_per_cm3": {"600 K": 4.9e+17, "900 K": 7.9e+18}, "fermi_level_below_the_valence_band_top_eV": {"300 K": [-0.1, -0.03, 0.04, 0.19], "600 K": [-0.25, -0.14, -0.01, 0.16], "900 K": [-0.29, -0.24, -0.09, 0.13]}, "conductivity_mass_in_electron_masses": {"300 K": [0.91, 0.92, 1.0, 1.4], "600 K": [1.2, 1.2, 1.2, 1.6], "900 K": [1.4, 1.4, 1.5, 1.8]}, "seebeck_mass_in_electron_masses": {"300 K": [1.3, 1.3, 1.5, 2.0], "600 K": [1.7, 1.7, 1.7, 2.1], "900 K": [1.9, 1.9, 1.9, 2.1]}, "highest_power_factor_over_relaxation_time_1e10_W_per_m_K2_s": {"300 K": 8.2, "600 K": 24, "900 K": 37}, "doping_at_that_power_factor_per_cm3": {"300 K": 3e+20, "600 K": 7e+20, "900 K": 1e+21}, "seebeck_coefficient_at_that_power_factor_microvolt_per_K": {"300 K": 106, "600 K": 130, "900 K": 156}, "gap_of_these_bands_eV": 0.64}, "ground_state": {"method": "r²SCAN+rVV10", "program": "dft", "energy_above_hull_meV_per_atom": 0, "magnetic_order": "none"}, "notes_on_the_results": {"notes": ["The bands are r²SCAN's, corrected by a fit to HSE06's own levels at 48 k-points. Near the edges the fit misses a point that is left out of it by about 12 meV, on average.", "The bands have a gap of 0.64 eV, against a gap of 0.30 eV in r²SCAN with spin–orbit coupling. HSE06 was made self-consistent on a thin k-mesh, which can widen a narrow gap by about 0.05 eV.", "Within 0.3 eV of their top, the valence bands have maxima at a point near k = (0, 0.15, 0) (2 valleys), at a point near k = (0.48, 0.18, 0.12) (2 valleys, 0.15 eV lower), at a point near k = (0.5, 0.19, 0) (2 valleys, 0.20 eV lower) and at a point near k = (0, 0.18, 0.5) (2 valleys, 0.22 eV lower). Here k is in the reciprocal axes of the conventional cell. Near the valence band's top the fit misses one of HSE06's own levels by 26 meV, so a valley there may be only the fit's, and the holes' masses and coefficients may be well off. Valleys with a barrier of under 15 meV between them count as one.", "The undoped crystal's own electrons and holes change the coefficient by 10 μV/K or more up to 10¹⁸ per cm³ at 600 K and up to 10¹⁹ at 900 K, and the second set's often at heavier doping and lower temperature too. Those values, of which some even have their sign reversed, hang on the gap, and on giving electrons and holes the same relaxation time.", "The undoped values hang on the gap, and the coefficient above all on the assumption that electrons and holes have the same relaxation time. At 600 and 900 K the two sets disagree even in its sign, so the bands alone don't settle it. At 300 K the gap is too wide for the sums to give them.", "The remaining notes are on the crystal's structure and ground state.", "In r²SCAN+rVV10, a gap as narrow as this crystal's is often half the real one, or less."]}, "run_times": {"this_property": ["r²SCAN single point, 2 runs (12 atoms): 16 s (24 k-points) and 30 s (100 k-points) on 4 vCPUs (AMD EPYC).", "r²SCAN single point with band energies (12 atoms, 60 k-points, bands at 126 k-points): 21 s on 16 vCPUs (AMD EPYC).", "r²SCAN single point with band energies, 2 runs (12 atoms, 60 k-points): 29 s (bands at 24 k-points) and 29 s (bands at 15 k-points) on 4 vCPUs (AMD EPYC).", "r²SCAN+SOC single point with band energies, 8 runs (12 atoms, 48 k-points): from 31 s (bands at 6 k-points) to 2.2 min (bands at 75 k-points) on 16 vCPUs, summing to 11 min.", "Gaussian-process model of a hybrid's correction to the bands, 4 runs: 2 to 3 s each on 4 vCPUs (AMD EPYC), summing to 9 s.", "HSE06+SOC single point with band energies, 6 runs (12 atoms, 15 k-points, light settings): from 46 s (bands at 6 k-points) to 2.7 min (bands at 9 k-points) on 32 vCPUs, summing to 11 min.", "BoltzTraP2, band interpolation and Boltzmann transport (12 atoms, 8 bands, 398 irreducible k-points): 5 s on 4 vCPUs (AMD EPYC).", "BoltzTraP2, band interpolation and search for valleys (12 atoms, 8 bands, 398 irreducible k-points): 3 s on 4 vCPUs (AMD EPYC).", "Together these used 9.2 vCPU-hours."]}}